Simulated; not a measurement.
{"formula": "SrBO2(OH)", "space_group": "P2_1/c", "property": "relaxed structure and formation energy", "method": {"name": "r²SCAN", "program": "dft", "known_error": "On oxides and halides in our tests, it missed measured formation enthalpies by 0.07 eV per atom and volumes by 1% on average. Its competing phases and elements may have used any of our builds. Put on one zero, their energies agreed within 0.13 meV per atom in nine of ten, but about one magnetic run in fifty ended in another state."}, "notes": ["A learned potential took the relaxation's first steps, and DFT finished it. No distortion of lower symmetry was looked for, except any that an order of spins or orbitals brings, so the crystal may be unstable against one.", "The hull is built from a list of measured and predicted phases of these elements, in the same method. Most of those were relaxed by a learned potential and then loosely by DFT, which in a few left the potential's cell as it was.", "A label such as O1 counts that element's sites, in the structure's order.", "Our list of phases has no other structure of this formula, so none was compared.", "The gap in r²SCAN is typically 20 to 30% too narrow, by our tests."], "structure": {"cell": {"a": 3.905, "b": 9.877, "c": 8.044, "beta": 112.55}, "sites": [["Sr", "4e", 0.0755, 0.0139, 0.2747], ["H", "4e", 0.1775, 0.7334, 0.6147], ["B", "4e", 0.3107, 0.2467, 0.1004], ["O", "4e", 0.0159, 0.1707, 0.9715], ["O", "4e", 0.3149, 0.1166, 0.5874], ["O", "4e", 0.4469, 0.6708, 0.2652]], "relaxed_in": "r²SCAN", "before_relaxation": {"source": "a guess, made by putting other elements into another crystal's structure, and relaxing or resizing it with learned potentials", "space_group": "P2_1/c", "cell": {"a": 3.9, "b": 9.885, "c": 8.027, "beta": 112.49}, "sites": [["Sr", "4e", 0.0749, 0.0144, 0.274], ["H", "4e", 0.1787, 0.7338, 0.6146], ["B", "4e", 0.31, 0.2471, 0.1008], ["O", "4e", 0.0155, 0.1711, 0.9721], ["O", "4e", 0.3153, 0.1164, 0.5872], ["O", "4e", 0.4478, 0.6719, 0.2636]]}}, "values": {"formation_energy_eV_per_atom": -2.553, "energy_above_hull_meV_per_atom": 0, "cohesive_energy_eV_per_atom": 5.69, "band_gap_eV": 5.07, "gap_is_direct": true, "least_direct_gap_eV": 5.07, "density_g_per_cm3": 3.42, "volume_Å3_per_atom": 11.94, "magnetic_order": "none", "dimensions_of_bonding": 3, "is_polar": false, "nearest_neighbours_Å": {"H–O": 1.02, "B–O": 1.35, "Sr–O": 2.48}, "neighbours": {"Sr": "7 O at 2.48 to 2.82 Å", "H": "1 O at 1.02 Å, facing 1 O at 1.58 Å (O–H···O 172°)", "B": "3 O (1 at 1.35, 1 at 1.36 and 1 at 1.43 Å)", "O1": "1 H at 1.02 Å, 1 B at 1.43 Å and 2 Sr at 2.61 and 2.82 Å", "O2": "1 B at 1.35 Å and 3 Sr (1 at 2.54, 1 at 2.55 and 1 at 2.56 Å)", "O3": "1 B at 1.36 Å and 2 Sr at 2.48 and 2.54 Å"}, "shortest_distances_of_other_pairs_Å": {"Sr–B": 3.01, "Sr–Sr": 3.87}, "lowest_mixture_of_other_formulas": [{"formula": "SrB2O3(OH)2", "space_group": "P2/c", "share_of_atoms": 0.5, "formation_energy_eV_per_atom": -2.378, "structure_is_by_analogy": true}, {"formula": "Sr3(BO3)2", "space_group": "R-3c", "share_of_atoms": 0.367, "formation_energy_eV_per_atom": -3.097, "structure_is_from": "the Materials Project"}, {"formula": "Sr(OH)2·H2O", "space_group": "Pmc2_1", "share_of_atoms": 0.133, "formation_energy_eV_per_atom": -1.638, "structure_is_from": "the Materials Project"}], "energy_above_that_mixture_meV_per_atom": -10}, "notes_on_the_results": {"notes": ["Through its 7 O, Sr shares edges with 5 Sr and 1 B, and corners with 5 B. Through its 3 O, B shares an edge with 1 Sr, and corners with 5 Sr.", "The formation energy is relative to fcc Sr (ferromagnetic in r²SCAN, unlike the real metal; the moments lower that metal by about 8 meV per Sr atom), H₂ molecules, α-rhombohedral B and O₂ molecules.", "The relaxed crystal is itself among the listed phases, one built by analogy with a form of CaHBO₃.", "No moments survive from a start with parallel spins.", "The band gap is direct, at Γ. The valence bands are as high at a point near k = (0.17, 0, −0.34), to within 0.01 eV. Here k is in the reciprocal axes of the conventional cell."]}, "run_times": {"relaxation_and_ground_state": ["The learned potential PET-MAD, first guess at the structure, which DFT may not use (24 atoms): 12 s on 4 vCPUs (AMD EPYC).", "r²SCAN single point (24 atoms, 36 k-points, spin-polarised): 26 s on 4 vCPUs (Intel Xeon).", "r²SCAN single point (24 atoms, 144 k-points): 10 s on 16 vCPUs (Intel Xeon).", "r²SCAN relaxation (24 atoms, 36 k-points, 7 steps): 14 s on 16 vCPUs (Intel Xeon).", "r²SCAN single point with band energies, 2 runs (24 atoms, 36 k-points): 6 s (bands at 22 k-points) and 16 s (bands at 90 k-points) on 16 vCPUs (Intel Xeon).", "Together these used 15 vCPU-minutes."]}}